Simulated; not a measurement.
{"formula": "SrNiRuAs2", "space_group": "I-4m2", "property": "magnetic ground state among collinear orders", "method": {"name": "r²SCAN", "program": "dft", "known_error": "On metals of V to Ni other than oxides and halides in our tests, it told rightly whether a magnet has a net moment or is an antiferromagnet in 82 of 96, made strong magnets' net moments 14% too large on average, and gave moments to 13 of 22 that have no magnetic order. Its competing phases and elements may have used any of our builds. Put on one zero, their energies agreed within 0.13 meV per atom in nine of ten, but about one magnetic run in fifty ended in another state."}, "notes": ["The moments are spins alone, and a site's is that within a sphere whose radius is about 0.4 of its atom's shortest bond.", "The polarisation is averaged over about 0.1 eV.", "Moments that are too large can reverse the polarisation's sign, as they do in iron.", "In our tests r²SCAN made most magnetic metals' net moments too large, a few by over half. A weak moment can be several times too large, and even a large one may not be real."], "caution": "Some of these results are doubtful; see the notes after them.", "structure": {"cell": {"a": 3.973, "c": 12.207}, "sites": [["Sr", "2a", 0, 0, 0], ["Ni", "2c", 0, 0.5, 0.25], ["Ru", "2d", 0, 0.5, 0.75], ["As", "4e", 0, 0, 0.3593]], "relaxed_in": "r²SCAN", "starting_structure": "a calculated one from the Open Quantum Materials Database"}, "values": {"magnetic_order": "ferromagnetic", "kind_of_order_is_decided_in_this_method": false, "net_moment_μB_per_formula_unit": 0.48, "magnetisation_T": 0.058, "site_moments_μB": {"Ni": 0.26, "Ru": 0.19}, "spin_polarisation_at_fermi_level_percent": 37, "list_of_orders": [{"order": "spins opposed in none of the Ni–Ni pairs at 3.99 Å and all of the Ni–Ru pairs at 6.07 Å", "energy_meV_per_magnetic_atom": -1.1}, {"order": "parallel spins", "energy_meV_per_magnetic_atom": 0}, {"order": "spins opposed in all of the Ni–Ni pairs at 3.99 Å (no moment on Ru)", "energy_meV_per_magnetic_atom": 3.7}]}, "ground_state": {"method": "r²SCAN", "program": "dft", "energy_above_hull_meV_per_atom": 47}, "notes_on_the_results": {"notes": ["By their coarse meshes of k-points, the list's energies can be several meV off.", "The magnetic order is undecided, since the lowest states are too close to rank with confidence. One of them has opposed spins and no net moment, and the values are for another. DFT often gives a metal weak moments that the real one lacks, so this one's may not be real.", "This is the lowest state found from nine collinear starts. The list's distances and energies, per Ni or Ru atom, are from rougher runs with fewer k-points, on the structure relaxed from parallel spins. With the two compared states relaxed and with the full k-points, the best other state lies 0.1 meV per Ni or Ru atom higher. The list leaves out the state without moments, which lies at +8.0."]}}